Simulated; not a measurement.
{"formula": "Ba3Cd2Sb4", "space_group": "C2/m", "property": "Seebeck coefficient against doping and temperature", "of": {"carriers": "electrons"}, "method": {"name": "Boltzmann equation at a constant relaxation time, on r²SCAN's bands with spin–orbit coupling and without rVV10", "program": "The DFT code and BoltzTraP2 26.3.1", "known_error": "In our tests on six undoped semimetals at 300 K, it had the wrong sign in four, and missed the measured coefficients by 9 to 177 μV/K. In later tests with the DFT code on ScAs and WSi₂, whose bands overlap by over 1 eV, it had the right signs, and missed their small coefficients by up to 7 μV/K. Our only test on a doped crystal whose bands overlap by over 0.1 eV in r²SCAN was Cu₃SbSe₄, which is really a semiconductor, and there it missed measured coefficients by up to 340 μV/K. Our checks add no k-points between the lines that a note describes, so a value can occasionally be off by several times what they show, above all where many bands cross near an edge, as in a supercell."}, "notes": ["Each mass is that of one parabolic band with as many electrons and the same conductivity or Seebeck coefficient. Those are of the electrons alone, and count the undoped crystal's own among them.", "While one sign of carrier conducts, the coefficient depends on how the relaxation time changes with energy, and not on its length. The second set of values has scattering in proportion to the density of states, which in doped crystals missed measurements by more, nearly always falling short, and sometimes had the wrong sign. Among undoped semimetals it had the measured sign in CoSi, NbP, NbAs, TaAs and ScAs, but on r²SCAN's bands not in Fe₂VAl.", "Doping only moves the Fermi level in the static crystal's bands, which is crude at 10²¹ per cm³. Phonon drag and polarons are left out, and whether the crystal can be so doped or so heated isn't calculated."], "caution": "Some of these results are doubtful; see the notes after them.", "structure": {"cell": {"a": 17.936, "b": 4.878, "c": 7.725, "beta": 112.17}, "sites": [["Ba", "2a", 0, 0, 0], ["Ba", "4i", 0.1426, 0, 0.5911], ["Cd", "4i", 0.3321, 0, 0.0293], ["Sb", "4i", 0.2074, 0, 0.1954], ["Sb", "4i", 0.4974, 0, 0.3152]], "relaxed_in": "r²SCAN+rVV10", "starting_structure": "a measured one from the Crystallography Open Database"}, "values": {"net_doping_per_cm3": [1e+18, 1e+19, 1e+20, 1e+21], "seebeck_coefficient_microvolt_per_K": {"300 K": [-8, -10, -25, -10], "600 K": [-8, -10, -24, -21], "900 K": [-14, -15, -25, -31]}, "seebeck_coefficient_with_scattering_by_density_of_states_microvolt_per_K": {"300 K": [-20, -21, -27, -5], "600 K": [-43, -44, -53, -12], "900 K": [-63, -64, -69, -19]}, "seebeck_coefficient_by_axis_microvolt_per_K": {"best conducting": {"300 K": [-15, -18, -42, -10], "600 K": [-42, -43, -56, -20], "900 K": [-62, -62, -68, -31]}, "second": {"300 K": [-5, -6, -10, -11], "600 K": [23, 22, 11, -22], "900 K": [37, 36, 27, -32]}, "third": {"300 K": [61, 61, 55, -4], "600 K": [100, 101, 100, -14], "900 K": [138, 138, 141, -46]}}, "conductivity_over_relaxation_time_1e18_per_ohm_m_s": {"300 K": [17, 17, 19, 52], "600 K": [21, 21, 22, 52], "900 K": [25, 25, 26, 51]}, "conductivity_over_relaxation_time_by_axis_1e18_per_ohm_m_s": {"best conducting": {"300 K": [26, 26, 30, 120], "600 K": [33, 34, 37, 120], "900 K": [40, 41, 44, 120]}, "second": {"300 K": [24, 25, 26, 38], "600 K": [28, 28, 28, 38], "900 K": [32, 31, 30, 38]}, "third": {"300 K": [1.8, 1.7, 1.3, 0.38], "600 K": [2.0, 2.0, 1.6, 0.4], "900 K": [2.3, 2.3, 1.9, 0.51]}}, "undoped_seebeck_coefficient_microvolt_per_K": {"300 K": -7, "600 K": -8, "900 K": -13}, "undoped_seebeck_coefficient_with_scattering_by_density_of_states_microvolt_per_K": {"300 K": -20, "600 K": -43, "900 K": -63}, "undoped_seebeck_coefficient_by_axis_microvolt_per_K": {"best conducting": {"300 K": -15, "600 K": -42, "900 K": -61}, "second": {"300 K": -5, "600 K": 23, "900 K": 37}, "third": {"300 K": 61, "600 K": 100, "900 K": 138}}, "undoped_conductivity_over_relaxation_time_1e18_per_ohm_m_s": {"300 K": 17, "600 K": 21, "900 K": 25}, "undoped_conductivity_over_relaxation_time_by_axis_1e18_per_ohm_m_s": {"best conducting": {"300 K": 26, "600 K": 33, "900 K": 40}, "second": {"300 K": 24, "600 K": 28, "900 K": 32}, "third": {"300 K": 1.8, "600 K": 2.0, "900 K": 2.3}}, "undoped_carriers_of_each_sign_per_cm3": {"300 K": 7.3e+19, "600 K": 1.2e+20, "900 K": 1.8e+20}, "fermi_level_above_the_conduction_band_bottom_eV": {"300 K": [0.07, 0.07, 0.1, 0.48], "600 K": [0.07, 0.08, 0.11, 0.48], "900 K": [0.09, 0.09, 0.12, 0.48]}, "conductivity_mass_in_electron_masses": {"300 K": [0.22, 0.22, 0.25, 0.54], "600 K": [0.29, 0.3, 0.32, 0.54], "900 K": [0.35, 0.36, 0.37, 0.55]}, "seebeck_mass_in_electron_masses": {"300 K": [0.69, 0.69, 0.67, 0.34], "600 K": [0.64, 0.64, 0.62, 0.35], "900 K": [0.58, 0.58, 0.57, 0.36]}, "highest_power_factor_over_relaxation_time_1e10_W_per_m_K2_s": {"300 K": 2.1, "600 K": 4.6, "900 K": 7.1}, "doping_at_that_power_factor_per_cm3": {"300 K": 3e+20, "600 K": 4e+20, "900 K": 6e+20}, "seebeck_coefficient_at_that_power_factor_microvolt_per_K": {"300 K": -29, "600 K": -39, "900 K": -44}, "overlap_of_these_bands_eV": 0.17}, "ground_state": {"method": "r²SCAN+rVV10", "program": "dft", "energy_above_hull_meV_per_atom": 0, "magnetic_order": "none"}, "notes_on_the_results": {"notes": ["The undoped crystal's own electrons and holes change the coefficient by 10 μV/K or more up to 10²⁰ per cm³ at 300 K, up to 10²⁰ at 600 K and up to 10²⁰ at 900 K, and the second set's often at heavier doping and lower temperature too. Those values hang on the overlap, and on giving electrons and holes the same relaxation time. r²SCAN can close a real gap. HSE06 gives these bands no gap.", "The bands have an overlap of 0.17 eV, against an overlap of 0.17 eV without spin–orbit coupling. A narrow gap or an overlap can change much with the method, and these results with it.", "Within 0.3 eV of their bottom, the conduction bands have minima at a point near k = (0.83, 0.1, −0.5) (2 valleys). Here k is in the reciprocal axes of the conventional cell. Valleys with a barrier of under 15 meV between them count as one. Where two bands cross, the interpolation can make the crossing look like a valley.", "The sums count the calculated bands' states within 1.2 eV of the band edges, with BoltzTraP2's limit on the Fermi function's argument (fd._FD_XMAX) set to 60. For the second set, our script finds the mean squared velocity at each energy in bins of 0.005 meV, on up to eight randomly shifted k-meshes.", "BoltzTraP2 interpolated the bands from 1,609 k-points that symmetry leaves distinct, and misses further points near the edges by about 1 meV. The crystal's lattice planes lie up to 8.3 Å apart, so each k-point near a band edge was put on a line of 12 across the zone, at right angles to those planes. As a check, the sums were repeated with lines of half as many, and with a Fourier series that is smoother from one line to the next, and on a coarser mesh of the interpolated bands, each time with other random shifts. That changes the given tables of Seebeck coefficients and conductivities by 5% or less, with a coefficient's size taken as at least 86 μV/K and at most 500.", "If the real crystal has a gap, even HSE06 may leave it too narrow or closed, since the structure was relaxed without one, which can move the bonds that set it.", "The undoped values hang on the overlap, and the coefficient above all on the assumption that electrons and holes have the same relaxation time.", "The values without an axis are for grains of all orientations side by side. In so low a symmetry the axes are the conductivity's principal ones, which are found anew at each doping and temperature. It can conduct under 5% as well along the third as it does at best, so the coefficient there is of little use, and a few carriers of the other sign can set it.", "The highest power factor is sought among the dopings of 10¹⁷ to 10²¹ per cm³ that give the coefficient the carriers' own sign, and leave the Fermi level within 0.5 eV of the overlap. At 300, 600 and 900 K its coefficient is under 100 μV/K in size, so the carriers' own conduction of heat would leave a poor thermoelectric.", "The remaining notes are on the crystal's structure and ground state.", "The ground state's bands, in r²SCAN+rVV10, touch or overlap only slightly, and that functional can close a real gap."]}, "run_times": {"this_property": ["r²SCAN single point, 2 runs (9 atoms): 10 s (36 k-points) and 21 s (135 k-points) on 4 vCPUs (AMD EPYC).", "r²SCAN single point (9 atoms, 300 k-points): 14 s on 16 vCPUs (AMD EPYC).", "r²SCAN single point with band energies, 3 runs (9 atoms, 160 k-points): from 13 s (bands at 55 k-points) to 26 s (bands at 241 k-points) on 16 vCPUs (AMD EPYC), summing to 53 s.", "r²SCAN+SOC single point with band energies, 4 runs (9 atoms, 200 k-points): from 42 s (bands at 40 k-points) to 1.8 min (bands at 272 k-points) on 16 vCPUs (AMD EPYC), summing to 5.3 min.", "r²SCAN+SOC single point with band energies, 4 runs (9 atoms, 200 k-points): from 61 s (bands at 232 k-points) to 3.2 min (bands at 233 k-points) on 16 vCPUs (Intel Xeon), summing to 7.2 min.", "BoltzTraP2, band interpolation and Boltzmann transport, 4 runs (9 atoms, 8 bands): from 33 s to 87 s (both of those: 1,609 irreducible k-points) on 4 vCPUs (AMD EPYC), summing to 4.4 min.", "BoltzTraP2, band interpolation and search for valleys (9 atoms, 8 bands, 684 irreducible k-points): 17 s on 4 vCPUs (Intel Xeon).", "Together these used 4.0 vCPU-hours."]}}